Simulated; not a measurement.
{"material": "WB₂ on SiGe(110)", "family": "metallic compounds on silicon and germanium", "design": {"semiconductor": "SiGe", "face": "(110)", "contact": "WB2"}, "name": "WB₂ on SiGe(110)", "semiconductor": "SiGe", "semiconductor_face": "(110)", "contact": "WB2", "contact_structure": "relaxed from COD 1510852", "contact_space_group": "P6_3/mmc", "spin": "none, so any magnetic order is left out", "terminating_element": null, "segregated_element": null, "method": "Periodic cells of alternating semiconductor and contact, each with two interfaces and its own orientation of the contact, which takes the strain. The learned potential PET-MAD chose each cell's endings and arrangement. Our DFT code then relaxed all but the semiconductor's middle in r²SCAN (PAW, 480 eV). A barrier joins r²SCAN's Fermi level to the bulk's HSE06 band edges through the electrostatic potential in that middle, with spin–orbit coupling in the valence edge. It and the interface energy are means of the cell's two interfaces. The interface energy is against the bulk semiconductor and the strained contact, whose strain energy is the learned potential's, at the chemical potentials given, which are in the middle of any range that is left free, and against the pure element for any added atoms. That with no reservoir has each cell at the potentials that favour it least, of those that the two crystals allow. A relaxation has settled once its forces are under 0.12 eV/Å and the next step promises under 0.03 eV, or once they are under 0.35 eV/Å and two steps have gained under 0.03 eV.", "check_against_measurements": {"summary": "This method failed its comparison with measurements on such contacts. Against published barriers of 12 compound contacts on Si and Ge, half of them sputtered nitrides and most with one reading, it was 0.30 eV off (root mean square). The difference between two contacts was 0.36 eV off, which is worse than the 0.26 eV of predicting none, and had the right sign in only 7 of 18 pairs that differ by 0.2 eV or more. Three of the nitrides, including the worst miss, had an amorphous layer at the interface, which the calculation lacks, but it fails without them too. SiGe and interface energies are unchecked. So these values are this method's, and aren't known to be a real contact's.", "properties": {}}, "notes": ["every interface is clean and at 0 K; the search lets the outer 3 to 4 Å of each crystal mix, which for a reactive metal can take up most or all of the contact, as that may be only 11 Å thick", "the search is short and can miss the lowest arrangement, and the barriers have no image lowering or band bending", "the k-mesh is shifted to leave out the zone's centre, so states at a band's very edge aren't sampled; a negative barrier means that the Fermi level lies in the band, and its size is rough", "VASP supplied the band edges' small steps from the k-mesh to the true extrema, and the spin–orbit shift", "SiGe is an ordered crystal, which stands for the alloy with equal parts"], "electron_barrier_eV": 0.63, "hole_barrier_eV": 0.41, "hse06_band_gap_eV": 1.03, "interface_energy_J_per_m2": 1.79, "interface_energy_with_no_reservoir_J_per_m2": 2.15, "values_are": "means over the cells", "cells_without_a_result": 0, "barrier_standard_error_eV": 0.11, "barrier_standard_error_is": "from these cells' scatter", "chemical_potentials_against_the_elements_eV": {"Si": 0.01, "Ge": 0.01, "W": -0.51, "B": -0.25}, "cells": [{"contact_face": "(0001)", "contact_strains_percent": [3.6, -2.8], "area_angstrom2": 87.0, "formula": "B154Ge52Si51W66", "electron_barrier_eV": 0.52, "hole_barrier_eV": 0.52, "interface_energy_J_per_m2": 1.95, "k_mesh": [4, 2, 1], "largest_force_eV_per_angstrom": 0.062, "relaxation_settled": true, "thickest_mixed_layer_angstrom": 0.0, "contact_atoms": 220, "contact_atoms_over_3.6_angstrom_from_the_semiconductors": 176, "structure_from_the_learned_potential": {"lattice_angstrom": [[7.841, 0.0, 0.0], [0.0, 11.089, 0.0], [0.295, -3.557, 48.41]], "species": ["B", "B", "B", "B", "B", "B", "B", "B", "B", "B", "B", "W", "W", "W", "W", "W", "W", "W", "W", "W", "W", "W", "B", "B", "B", "B", "B", "B", "B", "B", "B", "B", "B", "B", "B", "B", "B", "B", "B", "B", "B", "B", "B", "B", "Si", "Si", "Si", "Si", "Ge", "Ge", "Ge", "Ge", "Ge", "Ge", "Si", "Si", "Ge", "Ge", "Si", "Si", "Si", "Si", "Ge", "Ge", "Si", "Si", "Ge", "Ge", "Si", "Si", "Si", "Si", "Ge", "Ge", "Ge", "Ge", "Si", "Si", "Si", "Si", "Ge", "Ge", "Ge", "Ge", "Si", "Si", "Si", "Si", "Ge", "Ge", "Ge", "Ge", "Si", "Si", "Si", "Si", "Ge", "Ge", "Ge", "Ge", "Si", "Si", "Si", "Si", "Ge", "Ge", "Ge", "Ge", "Si", "Si", "Si", "Si", "Ge", "Ge", "Ge", "Ge", "Si", "Si", "Si", "Si", "Ge", "Ge", "Ge", "Ge", "Ge", "Ge", "Ge", "Si", "Si", "Si", "Ge", "Si", "Si", "Ge", "Si", "Ge", "Si", "Ge", "Ge", "Si", "Ge", "Ge", "Ge", "Si", "Ge", "Si", "Si", "B", "B", "B", "B", "B", "B", "B", "B", "B", "B", "B", "B", "B", "B", "B", "B", "B", "B", "B", "B", "B", "B", "W", "W", "W", "W", "W", "W", "W", "W", "W", "W", "W", "B", "B", "B", "B", "B", "B", "B", "B", "B", "B", "B", "B", "B", "B", "B", "B", "B", "B", "B", "B", "B", "B", "W", "W", "W", "W", "W", "W", "W", "W", "W", "W", "W", "B", "B", "B", "B", "B", "B", "B", "B", "B", "B", "B", "B", "B", "B", "B", "B", "B", "B", "B", "B", "B", "B", "W", "W", "W", "W", "W", "W", "W", "W", "W", "W", "W", "B", "B", "B", "B", "B", "B", "B", "B", "B", "B", "B", "B", "B", "B", "B", "B", "B", "B", "B", "B", "B", "B", "W", "W", "W", "W", "W", "W", "W", "W", "W", "W", "W", "B", "B", "B", "B", "B", "B", "B", "B", "B", "B", "B", "B", "B", "B", "B", "B", "B", "B", "B", "B", "B", "B", "W", "W", "W", "W", "W", "W", "W", "W", "W", "W", "W", "B", "B", "B", "B", "B", "B", "B", "B", "B", "B", "B"], "cartesian_positions_angstrom": [[1.836, 6.011, -17.003], [7.538, 8.025, -16.994], [4.685, 7.027, -16.981], [3.258, 0.964, -16.966], [6.818, 5.006, -16.977], [1.118, 2.979, -16.971], [5.4, 10.043, -16.968], [2.551, 9.048, -16.967], [3.973, 3.998, -16.968], [0.415, 11.052, -16.948], [6.119, 1.976, -16.944], [1.41, 7.674, -15.449], [0.66, 4.704, -15.441], [7.097, 9.702, -15.423], [2.804, 2.66, -15.422], [3.523, 5.692, -15.425], [6.377, 6.709, -15.419], [4.943, 0.641, -15.389], [4.236, 8.705, -15.388], [5.662, 3.678, -15.386], [7.824, 1.634, -15.37], [2.103, 10.736, -15.368], [7.338, 3.357, -13.906], [2.328, 4.375, -13.884], [7.593, 8.008, -13.871], [1.176, 3.029, -13.861], [2.576, 9.022, -13.857], [5.454, 10.046, -13.842], [0.908, 9.355, -13.851], [6.609, 0.266, -13.827], [5.204, 5.384, -13.833], [4.47, 2.334, -13.835], [1.862, 6.024, -13.82], [0.214, 6.368, -13.822], [4.706, 7.016, -13.798], [3.309, 1.028, -13.789], [4.013, 4.066, -13.789], [5.901, 8.328, -13.759], [6.149, 1.964, -13.707], [6.892, 5.023, -13.712], [3.776, 10.427, -13.683], [3.02, 7.355, -13.658], [0.436, 11.03, -13.655], [1.643, 1.358, -13.607], [2.316, 8.345, -11.818], [1.681, 2.667, -11.816], [6.046, 8.585, -11.766], [5.742, 2.49, -11.725], [3.778, 3.865, -11.692], [7.501, 4.087, -11.684], [0.305, 9.777, -11.691], [4.068, 9.906, -11.587], [5.882, 6.978, -9.933], [2.008, 6.879, -9.905], [3.954, 5.511, -9.927], [7.813, 5.602, -9.86], [1.912, 1.436, -9.729], [5.923, 1.286, -9.704], [0.072, 11.074, -9.699], [3.886, 0.108, -9.661], [1.97, 8.245, -7.889], [5.855, 8.29, -7.894], [3.961, 4.194, -7.89], [0.006, 4.226, -7.865], [5.917, 2.8, -7.844], [1.967, 2.856, -7.827], [3.894, 9.676, -7.817], [0.012, 9.623, -7.817], [0.007, -0.013, -5.891], [-0.004, 5.563, -5.875], [3.917, 0.004, -5.879], [3.935, 5.539, -5.892], [5.877, 6.941, -5.894], [5.892, 1.387, -5.888], [1.974, 6.917, -5.884], [1.961, 1.401, -5.893], [1.96, 2.772, -3.921], [1.96, 8.317, -3.921], [5.881, 2.772, -3.921], [5.881, 8.317, -3.921], [0.0, 9.703, -3.921], [0.0, 4.158, -3.921], [3.921, 9.703, -3.921], [3.921, 4.158, -3.921], [3.921, 5.545, -1.96], [3.921, 0.0, -1.96], [0.0, 5.545, -1.96], [0.0, 0.0, -1.96], [1.96, 1.386, -1.96], [1.96, 6.931, -1.96], [5.881, 1.386, -1.96], [5.881, 6.931, -1.96], [5.881, 8.317, 0.0], [5.881, 2.772, 0.0], [1.96, 8.317, 0.0], [1.96, 2.772, 0.0], [3.921, 4.158, 0.0], [3.921, 9.703, 0.0], [0.0, 4.158, 0.0], [0.0, 9.703, 0.0], [0.0, 0.0, 1.96], [0.0, 5.545, 1.96], [3.921, 0.0, 1.96], [3.921, 5.545, 1.96], [5.881, 6.931, 1.96], [5.881, 1.386, 1.96], [1.96, 6.931, 1.96], [1.96, 1.386, 1.96], [1.96, 2.772, 3.921], [1.96, 8.317, 3.921], [5.881, 2.772, 3.921], [5.881, 8.317, 3.921], [0.0, 9.703, 3.921], [0.0, 4.158, 3.921], [3.921, 9.703, 3.921], [3.921, 4.158, 3.921], [3.92, 5.553, 5.877], [3.924, -0.031, 5.908], [-0.02, 5.572, 5.881], [-0.003, -0.012, 5.879], [1.966, 1.36, 5.871], [1.96, 6.935, 5.888], [5.879, 1.374, 5.878], [5.864, 6.965, 5.913], [7.845, 9.68, 7.833], [3.918, 4.142, 7.817], [0.004, 4.173, 7.825], [1.941, 2.784, 7.799], [5.889, 2.782, 7.823], [1.954, 8.294, 7.876], [3.89, 9.728, 7.934], [5.879, 8.3, 7.939], [7.836, 0.063, 9.715], [5.844, 1.354, 9.745], [3.936, 5.532, 9.771], [1.95, 6.832, 9.797], [3.781, 0.19, 9.833], [5.978, 6.771, 9.854], [1.801, 1.62, 9.883], [0.108, 5.321, 9.939], [0.649, 3.356, 11.459], [3.923, 9.72, 11.586], [0.002, 9.69, 11.597], [5.911, 8.279, 11.702], [4.27, 4.255, 11.707], [6.05, 2.704, 11.708], [2.031, 8.264, 11.715], [7.61, 10.84, 13.553], [5.474, 1.769, 13.552], [3.303, 3.782, 13.561], [2.341, 7.169, 13.571], [1.614, 4.141, 13.574], [4.508, 5.17, 13.628], [0.487, 2.768, 13.641], [6.877, 7.802, 13.645], [7.337, 6.13, 13.651], [3.081, 10.211, 13.656], [4.758, 9.885, 13.659], [5.201, 8.129, 13.667], [2.61, 0.796, 13.671], [0.94, 1.102, 13.671], [1.158, 5.813, 13.671], [3.783, 2.097, 13.682], [5.939, 0.095, 13.694], [6.185, 4.812, 13.7], [6.629, 3.124, 13.711], [4.019, 6.829, 13.716], [0.212, 9.174, 13.77], [1.893, 8.837, 13.771], [2.842, 5.468, 15.261], [2.132, 2.47, 15.265], [4.961, 3.455, 15.269], [7.111, 1.444, 15.276], [3.565, 8.519, 15.278], [1.403, 10.545, 15.281], [5.706, 6.491, 15.28], [0.013, 4.467, 15.28], [4.275, 0.447, 15.282], [0.707, 7.472, 15.286], [6.41, 9.518, 15.291], [2.403, 7.167, 16.823], [1.692, 4.149, 16.831], [3.114, 10.202, 16.834], [6.675, 3.131, 16.834], [4.534, 5.152, 16.832], [0.975, 1.129, 16.84], [5.256, 8.177, 16.842], [0.26, 9.188, 16.844], [5.966, 0.117, 16.847], [3.82, 2.128, 16.844], [7.394, 6.152, 16.847], [6.415, 9.514, 17.497], [3.562, 8.505, 17.488], [0.714, 7.493, 17.492], [7.126, 1.448, 17.489], [4.274, 0.44, 17.493], [1.423, 10.525, 17.49], [7.841, 4.466, 17.492], [4.985, 3.463, 17.485], [2.135, 2.458, 17.488], [5.7, 6.485, 17.492], [2.85, 5.481, 17.48], [0.26, 9.185, 19.065], [5.248, 8.176, 19.063], [2.398, 7.168, 19.059], [0.971, 1.123, 19.062], [5.961, 0.113, 19.067], [3.109, 10.194, 19.062], [1.685, 4.145, 19.06], [6.673, 3.136, 19.06], [3.821, 2.129, 19.062], [7.387, 6.158, 19.063], [4.534, 5.152, 19.057], [7.627, 10.87, 20.651], [4.775, 9.862, 20.65], [1.925, 8.853, 20.65], [0.498, 2.806, 20.649], [5.488, 1.798, 20.65], [2.637, 0.789, 20.65], [1.212, 5.829, 20.649], [6.201, 4.821, 20.648], [3.35, 3.814, 20.649], [6.915, 7.845, 20.65], [4.063, 6.837, 20.649], [6.448, 9.525, 20.653], [3.597, 8.517, 20.651], [0.746, 7.509, 20.651], [7.161, 1.462, 20.652], [4.309, 0.453, 20.652], [1.458, 10.534, 20.652], [0.032, 4.485, 20.65], [5.022, 3.478, 20.65], [2.171, 2.47, 20.651], [5.735, 6.501, 20.651], [2.884, 5.494, 20.649], [0.259, 9.184, 22.246], [5.248, 8.177, 22.246], [2.397, 7.168, 22.245], [0.971, 1.12, 22.245], [5.961, 0.112, 22.246], [3.11, 10.192, 22.246], [1.684, 4.145, 22.244], [6.674, 3.136, 22.244], [3.822, 2.128, 22.245], [7.387, 6.16, 22.245], [4.535, 5.152, 22.244], [6.412, 9.512, 23.813], [3.561, 8.504, 23.813], [0.71, 7.496, 23.812], [7.125, 1.447, 23.811], [4.274, 0.439, 23.812], [1.422, 10.52, 23.812], [7.838, 4.472, 23.81], [4.986, 3.464, 23.811], [2.135, 2.455, 23.81], [5.7, 6.488, 23.812], [2.848, 5.48, 23.811], [0.256, 9.182, 24.467], [5.246, 8.175, 24.467], [2.395, 7.167, 24.466], [0.969, 1.117, 24.466], [5.959, 0.109, 24.467], [3.108, 10.19, 24.467], [1.682, 4.142, 24.466], [6.672, 3.134, 24.466], [3.821, 2.125, 24.466], [7.385, 6.159, 24.466], [4.534, 5.151, 24.466], [6.41, 9.512, 26.037], [3.559, 8.504, 26.036], [0.707, 7.497, 26.036], [7.122, 1.447, 26.034], [4.271, 0.438, 26.034], [1.42, 10.519, 26.035], [7.835, 4.473, 26.032], [4.983, 3.465, 26.032], [2.132, 2.455, 26.031], [5.697, 6.49, 26.034], [2.846, 5.482, 26.033], [7.596, 10.851, 27.63], [4.747, 9.843, 27.634], [1.895, 8.836, 27.632], [0.467, 2.788, 27.623], [5.457, 1.78, 27.626], [2.607, 0.769, 27.627], [1.182, 5.816, 27.629], [6.171, 4.808, 27.626], [3.32, 3.799, 27.625], [6.886, 7.831, 27.634], [4.034, 6.824, 27.63], [0.221, 9.173, 27.634], [5.213, 8.167, 27.633], [2.361, 7.16, 27.631], [0.933, 1.107, 27.624], [5.924, 0.098, 27.63], [3.074, 10.18, 27.63], [1.648, 4.137, 27.621], [6.636, 3.126, 27.623], [3.787, 2.117, 27.622], [7.351, 6.153, 27.628], [4.499, 5.145, 27.626], [6.411, 9.512, 29.233], [3.558, 8.504, 29.225], [0.71, 7.501, 29.227], [7.117, 1.446, 29.212], [4.272, 0.439, 29.218], [1.416, 10.516, 29.218], [7.836, 4.476, 29.205], [4.983, 3.47, 29.212], [2.133, 2.457, 29.2], [5.697, 6.493, 29.221], [2.848, 5.49, 29.217], [0.256, 9.18, 30.81], [5.246, 8.177, 30.803], [2.394, 7.171, 30.808], [0.962, 1.117, 30.77], [5.958, 0.108, 30.796], [3.105, 10.189, 30.786], [1.686, 4.148, 30.768], [6.667, 3.14, 30.778], [3.823, 2.127, 30.775], [7.388, 6.162, 30.785], [4.531, 5.158, 30.794]]}, "structure_relaxed_in_r2scan": {"lattice_angstrom": [[7.841, 0.0, 0.0], [0.0, 11.089, 0.0], [0.306, -3.478, 48.393]], "species": ["B", "B", "B", "B", "B", "B", "B", "B", "B", "B", "B", "W", "W", "W", "W", "W", "W", "W", "W", "W", "W", "W", "B", "B", "B", "B", "B", "B", "B", "B", "B", "B", "B", "B", "B", "B", "B", "B", "B", "B", "B", "B", "B", "B", "Si", "Si", "Si", "Si", "Ge", "Ge", "Ge", "Ge", "Ge", "Ge", "Si", "Si", "Ge", "Ge", "Si", "Si", "Si", "Si", "Ge", "Ge", "Si", "Si", "Ge", "Ge", "Si", "Si", "Si", "Si", "Ge", "Ge", "Ge", "Ge", "Si", "Si", "Si", "Si", "Ge", "Ge", "Ge", "Ge", "Si", "Si", "Si", "Si", "Ge", "Ge", "Ge", "Ge", "Si", "Si", "Si", "Si", "Ge", "Ge", "Ge", "Ge", "Si", "Si", "Si", "Si", "Ge", "Ge", "Ge", "Ge", "Si", "Si", "Si", "Si", "Ge", "Ge", "Ge", "Ge", "Si", "Si", "Si", "Si", "Ge", "Ge", "Ge", "Ge", "Ge", "Ge", "Ge", "Si", "Si", "Si", "Ge", "Si", "Si", "Ge", "Si", "Ge", "Si", "Ge", "Ge", "Si", "Ge", "Ge", "Ge", "Si", "Ge", "Si", "Si", "B", "B", "B", "B", "B", "B", "B", "B", "B", "B", "B", "B", "B", "B", "B", "B", "B", "B", "B", "B", "B", "B", "W", "W", "W", "W", "W", "W", "W", "W", "W", "W", "W", "B", "B", "B", "B", "B", "B", "B", "B", "B", "B", "B", "B", "B", "B", "B", "B", "B", "B", "B", "B", "B", "B", "W", "W", "W", "W", "W", "W", "W", "W", "W", "W", "W", "B", "B", "B", "B", "B", "B", "B", "B", "B", "B", "B", "B", "B", "B", "B", "B", "B", "B", "B", "B", "B", "B", "W", "W", "W", "W", "W", "W", "W", "W", "W", "W", "W", "B", "B", "B", "B", "B", "B", "B", "B", "B", "B", "B", "B", "B", "B", "B", "B", "B", "B", "B", "B", "B", "B", "W", "W", "W", "W", "W", "W", "W", "W", "W", "W", "W", "B", "B", "B", "B", "B", "B", "B", "B", "B", "B", "B", "B", "B", "B", "B", "B", "B", "B", "B", "B", "B", "B", "W", "W", "W", "W", "W", "W", "W", "W", "W", "W", "W", "B", "B", "B", "B", "B", "B", "B", "B", "B", "B", "B"], "cartesian_positions_angstrom": [[1.846, 5.941, -16.99], [7.54, 7.953, -16.978], [4.69, 6.951, -16.968], [3.261, 0.895, -16.953], [6.833, 4.941, -16.965], [1.124, 2.911, -16.964], [5.399, 9.973, -16.951], [2.549, 8.971, -16.95], [3.979, 3.93, -16.961], [0.418, 10.982, -16.938], [6.12, 1.906, -16.936], [1.408, 7.595, -15.44], [0.665, 4.638, -15.431], [7.091, 9.621, -15.412], [2.792, 2.582, -15.417], [3.535, 5.62, -15.428], [6.382, 6.632, -15.403], [4.933, 0.565, -15.368], [4.228, 8.618, -15.364], [5.669, 3.599, -15.366], [7.816, 1.548, -15.357], [2.101, 10.655, -15.352], [7.347, 3.279, -13.947], [2.334, 4.301, -13.907], [7.594, 7.933, -13.892], [1.179, 2.948, -13.868], [2.549, 8.909, -13.843], [5.462, 9.969, -13.848], [0.895, 9.264, -13.881], [6.604, 0.202, -13.844], [5.209, 5.309, -13.838], [4.456, 2.259, -13.88], [1.881, 5.951, -13.823], [0.227, 6.294, -13.821], [4.705, 6.937, -13.805], [3.293, 0.947, -13.798], [4.012, 3.985, -13.818], [5.908, 8.263, -13.752], [6.139, 1.91, -13.679], [6.897, 4.953, -13.692], [3.781, 10.352, -13.703], [3.037, 7.254, -13.713], [0.431, 10.959, -13.63], [1.643, 1.281, -13.632], [2.189, 8.489, -11.778], [1.675, 2.739, -11.804], [6.033, 8.659, -11.765], [5.83, 2.5, -11.689], [3.835, 3.826, -11.688], [7.53, 4.157, -11.641], [0.242, 9.915, -11.642], [4.036, 9.939, -11.576], [5.876, 7.042, -9.938], [2.005, 6.918, -9.934], [3.959, 5.544, -9.954], [7.798, 5.662, -9.813], [1.884, 1.485, -9.728], [5.899, 1.341, -9.641], [0.035, 11.137, -9.627], [3.865, 0.154, -9.646], [1.972, 8.268, -7.892], [5.842, 8.327, -7.885], [3.95, 4.243, -7.895], [0.002, 4.259, -7.843], [5.902, 2.856, -7.816], [1.966, 2.895, -7.828], [3.882, 9.71, -7.816], [0.007, 9.636, -7.8], [0.009, 0.0, -5.883], [-0.006, 5.584, -5.862], [3.913, 0.019, -5.873], [3.929, 5.557, -5.886], [5.869, 6.956, -5.897], [5.888, 1.402, -5.891], [1.97, 6.933, -5.889], [1.96, 1.421, -5.904], [1.96, 2.772, -3.921], [1.96, 8.317, -3.921], [5.881, 2.772, -3.921], [5.881, 8.317, -3.921], [0.0, 9.703, -3.921], [0.0, 4.158, -3.921], [3.921, 9.703, -3.921], [3.921, 4.158, -3.921], [3.921, 5.545, -1.96], [3.921, 0.0, -1.96], [0.0, 5.545, -1.96], [0.0, 0.0, -1.96], [1.96, 1.386, -1.96], [1.96, 6.931, -1.96], [5.881, 1.386, -1.96], [5.881, 6.931, -1.96], [5.881, 8.317, 0.0], [5.881, 2.772, 0.0], [1.96, 8.317, 0.0], [1.96, 2.772, 0.0], [3.921, 4.158, 0.0], [3.921, 9.703, 0.0], [0.0, 4.158, 0.0], [0.0, 9.703, 0.0], [0.0, 0.0, 1.96], [0.0, 5.545, 1.96], [3.921, 0.0, 1.96], [3.921, 5.545, 1.96], [5.881, 6.931, 1.96], [5.881, 1.386, 1.96], [1.96, 6.931, 1.96], [1.96, 1.386, 1.96], [1.96, 2.772, 3.921], [1.96, 8.317, 3.921], [5.881, 2.772, 3.921], [5.881, 8.317, 3.921], [0.0, 9.703, 3.921], [0.0, 4.158, 3.921], [3.921, 9.703, 3.921], [3.921, 4.158, 3.921], [3.92, 5.547, 5.884], [3.93, -0.019, 5.898], [-0.029, 5.582, 5.868], [0.0, -0.012, 5.88], [1.965, 1.363, 5.874], [1.958, 6.935, 5.88], [5.884, 1.374, 5.881], [5.854, 6.977, 5.918], [7.851, 9.704, 7.854], [3.923, 4.108, 7.808], [-0.018, 4.173, 7.79], [1.921, 2.786, 7.796], [5.891, 2.75, 7.844], [1.968, 8.324, 7.841], [3.888, 9.763, 7.929], [5.884, 8.323, 7.945], [7.826, 0.055, 9.774], [5.834, 1.356, 9.815], [3.95, 5.515, 9.734], [2.002, 6.852, 9.728], [3.739, 0.234, 9.84], [5.97, 6.789, 9.873], [1.756, 1.666, 9.907], [0.152, 5.388, 9.849], [0.667, 3.516, 11.403], [3.767, 9.724, 11.562], [-0.03, 9.584, 11.604], [5.758, 8.351, 11.683], [4.298, 4.28, 11.711], [6.163, 2.797, 11.697], [1.972, 8.171, 11.694], [7.601, 10.848, 13.578], [5.462, 1.758, 13.568], [3.304, 3.77, 13.558], [2.342, 7.173, 13.554], [1.605, 4.12, 13.528], [4.51, 5.166, 13.645], [0.464, 2.752, 13.731], [6.895, 7.8, 13.719], [7.347, 6.134, 13.669], [3.09, 10.2, 13.653], [4.766, 9.872, 13.718], [5.227, 8.125, 13.681], [2.599, 0.781, 13.671], [0.927, 1.093, 13.688], [1.161, 5.811, 13.669], [3.789, 2.076, 13.69], [5.931, 0.087, 13.704], [6.178, 4.806, 13.719], [6.618, 3.097, 13.738], [4.023, 6.826, 13.715], [0.226, 9.18, 13.791], [1.892, 8.84, 13.844], [2.841, 5.454, 15.244], [2.136, 2.448, 15.244], [4.949, 3.437, 15.252], [7.095, 1.426, 15.282], [3.577, 8.508, 15.265], [1.416, 10.551, 15.28], [5.713, 6.49, 15.275], [0.02, 4.471, 15.261], [4.268, 0.44, 15.289], [0.716, 7.464, 15.286], [6.421, 9.52, 15.297], [2.396, 7.155, 16.82], [1.683, 4.14, 16.819], [3.113, 10.192, 16.833], [6.664, 3.123, 16.826], [4.524, 5.142, 16.818], [0.967, 1.118, 16.84], [5.253, 8.165, 16.841], [0.253, 9.183, 16.847], [5.958, 0.11, 16.854], [3.815, 2.115, 16.842], [7.386, 6.148, 16.839], [6.418, 9.509, 17.485], [3.564, 8.499, 17.468], [0.717, 7.489, 17.48], [7.125, 1.448, 17.472], [4.276, 0.432, 17.484], [1.428, 10.522, 17.475], [7.838, 4.464, 17.464], [4.985, 3.458, 17.462], [2.134, 2.453, 17.464], [5.698, 6.48, 17.477], [2.852, 5.474, 17.452], [0.269, 9.177, 19.064], [5.257, 8.167, 19.063], [2.405, 7.163, 19.058], [0.978, 1.118, 19.062], [5.965, 0.104, 19.075], [3.114, 10.181, 19.06], [1.69, 4.134, 19.05], [6.679, 3.134, 19.056], [3.826, 2.12, 19.058], [7.39, 6.15, 19.059], [4.541, 5.147, 19.05], [7.639, 10.87, 20.646], [4.788, 9.86, 20.648], [1.937, 8.85, 20.647], [0.51, 2.806, 20.649], [5.5, 1.798, 20.645], [2.648, 0.788, 20.648], [1.222, 5.827, 20.642], [6.211, 4.82, 20.645], [3.36, 3.812, 20.643], [6.925, 7.843, 20.65], [4.074, 6.836, 20.647], [6.458, 9.524, 20.647], [3.606, 8.515, 20.646], [0.755, 7.508, 20.647], [7.168, 1.461, 20.643], [4.317, 0.452, 20.648], [1.466, 10.532, 20.64], [0.041, 4.484, 20.639], [5.029, 3.476, 20.64], [2.178, 2.467, 20.647], [5.743, 6.5, 20.647], [2.892, 5.491, 20.637], [0.274, 9.189, 22.246], [5.259, 8.184, 22.243], [2.408, 7.167, 22.242], [0.977, 1.114, 22.244], [5.973, 0.111, 22.248], [3.116, 10.194, 22.244], [1.696, 4.151, 22.24], [6.684, 3.141, 22.244], [3.836, 2.13, 22.243], [7.393, 6.158, 22.24], [4.545, 5.156, 22.241], [6.412, 9.509, 23.813], [3.561, 8.501, 23.811], [0.71, 7.494, 23.812], [7.122, 1.444, 23.808], [4.274, 0.434, 23.808], [1.422, 10.516, 23.811], [7.837, 4.468, 23.806], [4.985, 3.461, 23.806], [2.134, 2.451, 23.807], [5.698, 6.484, 23.809], [2.848, 5.477, 23.808], [0.266, 9.186, 24.46], [5.254, 8.179, 24.46], [2.404, 7.169, 24.459], [0.978, 1.121, 24.458], [5.968, 0.113, 24.463], [3.117, 10.196, 24.46], [1.69, 4.146, 24.458], [6.68, 3.138, 24.459], [3.83, 2.131, 24.459], [7.392, 6.164, 24.46], [4.543, 5.154, 24.46], [6.413, 9.506, 26.031], [3.557, 8.503, 26.026], [0.705, 7.492, 26.026], [7.116, 1.444, 26.026], [4.272, 0.433, 26.026], [1.418, 10.512, 26.03], [7.832, 4.47, 26.023], [4.981, 3.461, 26.022], [2.135, 2.452, 26.023], [5.696, 6.484, 26.025], [2.844, 5.476, 26.024], [7.592, 10.848, 27.624], [4.744, 9.841, 27.628], [1.892, 8.832, 27.629], [0.464, 2.788, 27.614], [5.454, 1.777, 27.62], [2.603, 0.767, 27.616], [1.178, 5.813, 27.62], [6.167, 4.806, 27.622], [3.316, 3.798, 27.619], [6.881, 7.826, 27.63], [4.03, 6.822, 27.624], [0.22, 9.167, 27.633], [5.212, 8.163, 27.63], [2.361, 7.155, 27.627], [0.933, 1.104, 27.619], [5.924, 0.093, 27.628], [3.073, 10.175, 27.627], [1.647, 4.132, 27.62], [6.636, 3.123, 27.621], [3.788, 2.112, 27.621], [7.35, 6.148, 27.626], [4.498, 5.141, 27.626], [6.415, 9.515, 29.231], [3.563, 8.509, 29.217], [0.711, 7.498, 29.215], [7.122, 1.447, 29.202], [4.278, 0.437, 29.206], [1.418, 10.522, 29.208], [7.841, 4.48, 29.2], [4.99, 3.47, 29.201], [2.138, 2.461, 29.189], [5.699, 6.496, 29.214], [2.848, 5.489, 29.213], [0.261, 9.183, 30.825], [5.253, 8.18, 30.809], [2.401, 7.171, 30.824], [0.972, 1.12, 30.774], [5.968, 0.111, 30.808], [3.114, 10.193, 30.789], [1.693, 4.15, 30.772], [6.675, 3.14, 30.79], [3.835, 2.127, 30.778], [7.389, 6.163, 30.792], [4.536, 5.158, 30.813]]}}, {"contact_face": "(0001)", "contact_strains_percent": [6.3, -2.3], "area_angstrom2": 65.2, "formula": "B112Ge41Si39W59", "electron_barrier_eV": 0.73, "hole_barrier_eV": 0.3, "interface_energy_J_per_m2": 1.63, "rough_electron_barriers_at_the_semiconductors_upper_and_lower_faces_from_the_field_in_its_middle_eV": [0.65, 0.82], "k_mesh": [6, 2, 1], "largest_force_eV_per_angstrom": 0.086, "relaxation_settled": true, "thickest_mixed_layer_angstrom": 0.0, "contact_atoms": 171, "contact_atoms_over_3.6_angstrom_from_the_semiconductors": 134, "structure_from_the_learned_potential": {"lattice_angstrom": [[0.0, 5.545, 0.0], [-11.762, 0.0, 0.0], [-5.224, 0.484, 51.253]], "species": ["W", "W", "W", "W", "W", "W", "W", "W", "B", "B", "B", "B", "B", "B", "B", "B", "B", "B", "B", "B", "B", "B", "B", "B", "W", "W", "W", "W", "W", "Ge", "Ge", "Ge", "Ge", "Si", "Si", "Si", "Si", "Ge", "Ge", "Si", "Si", "Ge", "Ge", "Si", "Si", "Si", "Ge", "Ge", "Si", "Si", "Si", "Ge", "Ge", "Ge", "Si", "Si", "Si", "Ge", "Ge", "Ge", "Si", "Si", "Si", "Ge", "Ge", "Ge", "Si", "Si", "Si", "Ge", "Ge", "Ge", "Si", "Si", "Si", "Ge", "Ge", "Ge", "Si", "Si", "Si", "Ge", "Ge", "Ge", "Si", "Si", "Si", "Ge", "Ge", "Ge", "Ge", "Ge", "Si", "Si", "Si", "Ge", "Si", "Si", "Ge", "Ge", "Ge", "Si", "Ge", "Ge", "Si", "Si", "Si", "Ge", "Ge", "W", "W", "W", "W", "W", "W", "B", "B", "B", "B", "B", "B", "B", "B", "B", "B", "B", "B", "B", "B", "B", "B", "W", "W", "W", "W", "W", "W", "W", "W", "B", "B", "B", "B", "B", "B", "B", "B", "B", "B", "B", "B", "B", "B", "B", "B", "W", "W", "W", "W", "W", "W", "W", "W", "B", "B", "B", "B", "B", "B", "B", "B", "B", "B", "B", "B", "B", "B", "B", "B", "W", "W", "W", "W", "W", "W", "W", "W", "B", "B", "B", "B", "B", "B", "B", "B", "B", "B", "B", "B", "B", "B", "B", "B", "W", "W", "W", "W", "W", "W", "W", "W", "B", "B", "B", "B", "B", "B", "B", "B", "B", "B", "B", "B", "B", "B", "B", "B", "W", "W", "W", "W", "W", "W", "W", "W", "B", "B", "B", "B", "B", "B", "B", "B", "B", "B", "B", "B", "B", "B", "B", "B"], "cartesian_positions_angstrom": [[-1.474, 0.941, -16.787], [-10.285, 0.941, -16.786], [-7.35, 0.954, -16.786], [-4.41, 0.955, -16.786], [-5.879, 3.716, -16.774], [-2.938, 3.715, -16.761], [-8.819, 3.715, -16.76], [0.002, 3.702, -16.754], [-5.88, 5.579, -15.256], [-5.879, 1.923, -15.23], [0.002, 1.904, -15.221], [0.002, 5.527, -15.218], [-2.926, 5.537, -15.211], [-2.937, 1.93, -15.21], [-8.82, 1.931, -15.208], [-8.83, 5.536, -15.206], [-4.38, 4.648, -15.167], [-7.377, 4.646, -15.163], [-4.374, 2.848, -15.155], [-7.383, 2.848, -15.15], [-1.463, 2.839, -15.14], [-10.296, 2.839, -15.14], [-1.465, 4.624, -15.138], [-10.292, 4.625, -15.138], [-1.488, 0.973, -13.796], [-10.271, 0.975, -13.795], [-5.875, 3.759, -13.728], [-4.404, 0.97, -13.719], [-7.352, 0.969, -13.717], [0.004, 2.69, -12.521], [-0.001, 5.079, -12.132], [-3.722, 4.57, -12.044], [-8.02, 4.563, -12.039], [-2.827, 2.281, -12.028], [-8.922, 2.274, -12.024], [-5.879, 2.076, -11.896], [0.003, 0.206, -9.861], [-2.084, 1.454, -9.816], [-9.668, 1.451, -9.815], [-3.906, 5.442, -9.774], [-7.846, 5.441, -9.771], [-5.875, 1.252, -9.677], [-11.757, 4.218, -7.947], [-9.798, 2.805, -7.862], [-1.956, 2.806, -7.862], [-5.877, 2.737, -7.812], [-3.924, 4.12, -7.803], [-7.827, 4.119, -7.801], [0.002, -0.015, -5.912], [-7.85, 0.006, -5.877], [-3.908, 0.006, -5.877], [-1.939, 1.398, -5.9], [-9.816, 1.398, -5.9], [-5.877, 1.368, -5.856], [-9.802, 2.772, -3.921], [-5.881, 2.772, -3.921], [-1.96, 2.772, -3.921], [0.0, 4.158, -3.921], [-7.841, 4.158, -3.921], [-3.921, 4.158, -3.921], [-7.841, 0.0, -1.96], [-3.921, 0.0, -1.96], [0.0, 0.0, -1.96], [-9.802, 1.386, -1.96], [-5.881, 1.386, -1.96], [-1.96, 1.386, -1.96], [-5.881, 2.772, 0.0], [-1.96, 2.772, 0.0], [-9.802, 2.772, 0.0], [-7.841, 4.158, 0.0], [-3.921, 4.158, 0.0], [0.0, 4.158, 0.0], [-3.921, 0.0, 1.96], [0.0, 0.0, 1.96], [-7.841, 0.0, 1.96], [-5.881, 1.386, 1.96], [-1.96, 1.386, 1.96], [-9.802, 1.386, 1.96], [-1.96, 2.772, 3.921], [-9.802, 2.772, 3.921], [-5.881, 2.772, 3.921], [-3.921, 4.158, 3.921], [0.0, 4.158, 3.921], [-7.841, 4.158, 3.921], [0.022, 0.009, 5.866], [-7.846, -0.021, 5.924], [-3.944, 0.005, 5.873], [-1.964, 1.36, 5.861], [-9.773, 1.399, 5.897], [-5.908, 1.396, 5.897], [-11.749, 4.089, 7.762], [-3.941, 4.107, 7.793], [-1.96, 2.769, 7.789], [-5.932, 2.792, 7.863], [-9.764, 2.765, 7.886], [-7.846, 4.224, 7.976], [-3.929, 5.585, 9.653], [-11.768, 5.46, 9.676], [-1.949, 1.361, 9.696], [-9.849, 1.319, 9.799], [-5.853, 1.446, 9.821], [-7.802, 5.535, 10.071], [-11.44, 4.501, 11.846], [-3.815, 5.04, 11.921], [-10.707, 2.137, 11.913], [-2.198, 2.136, 11.96], [-5.531, 2.467, 12.008], [-7.42, 4.451, 12.343], [-7.656, 1.593, 12.984], [-3.76, 3.192, 13.709], [-0.772, 3.154, 13.789], [-5.342, 0.458, 13.795], [-9.536, 3.232, 13.82], [-2.318, 0.45, 13.822], [-11.081, 0.486, 13.825], [-9.554, 5.118, 15.216], [-5.286, 4.107, 15.214], [-5.272, 2.31, 15.231], [-0.8, 5.056, 15.269], [-3.784, 5.029, 15.276], [-6.736, 1.371, 15.285], [-9.582, 1.378, 15.292], [-2.276, 4.132, 15.28], [-2.29, 2.279, 15.283], [-8.123, 2.334, 15.296], [-3.782, 1.363, 15.289], [-6.711, 5.079, 15.313], [-8.123, 4.161, 15.325], [-0.795, 1.381, 15.319], [-11.069, 2.314, 15.321], [-11.06, 4.178, 15.329], [-3.75, 3.233, 16.84], [-0.8, 3.251, 16.856], [-2.284, 0.458, 16.859], [-5.224, 0.461, 16.862], [-6.674, 3.234, 16.866], [-8.164, 0.473, 16.875], [-11.089, 0.48, 16.874], [-9.615, 3.265, 16.88], [-2.278, 4.191, 18.416], [-0.808, 1.416, 18.419], [-5.21, 4.199, 18.419], [-3.747, 1.414, 18.418], [-8.158, 4.196, 18.437], [-6.678, 1.419, 18.428], [-11.094, 4.202, 18.425], [-9.632, 1.434, 18.43], [-2.277, 0.471, 19.079], [-0.806, 3.248, 19.081], [-5.214, 0.47, 19.086], [-3.745, 3.243, 19.074], [-8.158, 0.478, 19.086], [-6.681, 3.246, 19.082], [-11.099, 0.479, 19.089], [-9.627, 3.252, 19.097], [-2.276, 4.196, 20.643], [-0.808, 1.426, 20.647], [-5.213, 4.196, 20.644], [-3.745, 1.425, 20.643], [-8.156, 4.198, 20.652], [-6.684, 1.425, 20.649], [-11.099, 4.2, 20.651], [-9.628, 1.429, 20.653], [-2.277, 0.512, 22.212], [-0.808, 3.285, 22.214], [-5.215, 0.512, 22.212], [-3.746, 3.285, 22.212], [-8.156, 0.513, 22.215], [-6.685, 3.284, 22.213], [-11.099, 0.514, 22.215], [-9.628, 3.286, 22.216], [-3.746, 5.138, 22.211], [-2.277, 2.366, 22.212], [-6.685, 5.138, 22.213], [-5.215, 2.366, 22.212], [-9.628, 5.139, 22.214], [-8.156, 2.366, 22.214], [-0.808, 5.139, 22.213], [-11.099, 2.367, 22.214], [-2.277, 4.201, 23.78], [-0.807, 1.429, 23.78], [-5.217, 4.201, 23.78], [-3.747, 1.429, 23.78], [-8.157, 4.201, 23.781], [-6.687, 1.429, 23.78], [-11.099, 4.201, 23.781], [-9.628, 1.429, 23.781], [-2.278, 0.477, 25.345], [-0.808, 3.249, 25.345], [-5.218, 0.477, 25.345], [-3.748, 3.249, 25.346], [-8.158, 0.477, 25.345], [-6.688, 3.249, 25.346], [-11.099, 0.477, 25.345], [-9.629, 3.25, 25.345], [-2.278, 4.195, 25.999], [-0.808, 1.422, 25.999], [-5.218, 4.195, 25.999], [-3.749, 1.422, 25.999], [-8.159, 4.195, 25.999], [-6.688, 1.422, 25.999], [-11.1, 4.195, 25.999], [-9.629, 1.422, 25.999], [-2.278, 0.473, 27.565], [-0.808, 3.245, 27.565], [-5.218, 0.473, 27.565], [-3.748, 3.245, 27.566], [-8.158, 0.473, 27.565], [-6.688, 3.245, 27.566], [-11.099, 0.473, 27.565], [-9.628, 3.245, 27.565], [-3.749, 5.078, 29.131], [-2.279, 2.307, 29.132], [-6.689, 5.078, 29.131], [-5.219, 2.307, 29.134], [-9.629, 5.079, 29.129], [-8.159, 2.307, 29.132], [-0.809, 5.079, 29.129], [-11.1, 2.307, 29.13], [-2.279, 4.161, 29.131], [-0.809, 1.39, 29.129], [-5.219, 4.16, 29.133], [-3.749, 1.389, 29.131], [-8.159, 4.161, 29.131], [-6.689, 1.389, 29.131], [-11.1, 4.161, 29.129], [-9.629, 1.39, 29.129], [-2.278, 0.474, 30.694], [-0.808, 3.247, 30.695], [-5.219, 0.472, 30.696], [-3.749, 3.247, 30.7], [-8.16, 0.474, 30.694], [-6.69, 3.247, 30.699], [-11.1, 0.474, 30.692], [-9.63, 3.248, 30.695], [-2.28, 4.195, 32.272], [-0.81, 1.424, 32.251], [-5.222, 4.192, 32.277], [-3.752, 1.423, 32.248], [-8.163, 4.194, 32.271], [-6.692, 1.423, 32.247], [-11.103, 4.198, 32.255], [-9.634, 1.424, 32.25], [-2.283, 0.483, 32.917], [-0.804, 3.249, 32.923], [-5.222, 0.479, 32.92], [-3.75, 3.237, 32.921], [-8.161, 0.483, 32.916], [-6.692, 3.236, 32.92], [-11.103, 0.474, 32.919], [-9.64, 3.249, 32.922]]}, "structure_relaxed_in_r2scan": {"lattice_angstrom": [[0.0, 5.545, 0.0], [-11.762, 0.0, 0.0], [-5.22, 0.465, 51.221]], "species": ["W", "W", "W", "W", "W", "W", "W", "W", "B", "B", "B", "B", "B", "B", "B", "B", "B", "B", "B", "B", "B", "B", "B", "B", "W", "W", "W", "W", "W", "Ge", "Ge", "Ge", "Ge", "Si", "Si", "Si", "Si", "Ge", "Ge", "Si", "Si", "Ge", "Ge", "Si", "Si", "Si", "Ge", "Ge", "Si", "Si", "Si", "Ge", "Ge", "Ge", "Si", "Si", "Si", "Ge", "Ge", "Ge", "Si", "Si", "Si", "Ge", "Ge", "Ge", "Si", "Si", "Si", "Ge", "Ge", "Ge", "Si", "Si", "Si", "Ge", "Ge", "Ge", "Si", "Si", "Si", "Ge", "Ge", "Ge", "Si", "Si", "Si", "Ge", "Ge", "Ge", "Ge", "Ge", "Si", "Si", "Si", "Ge", "Si", "Si", "Ge", "Ge", "Ge", "Si", "Ge", "Ge", "Si", "Si", "Si", "Ge", "Ge", "W", "W", "W", "W", "W", "W", "B", "B", "B", "B", "B", "B", "B", "B", "B", "B", "B", "B", "B", "B", "B", "B", "W", "W", "W", "W", "W", "W", "W", "W", "B", "B", "B", "B", "B", "B", "B", "B", "B", "B", "B", "B", "B", "B", "B", "B", "W", "W", "W", "W", "W", "W", "W", "W", "B", "B", "B", "B", "B", "B", "B", "B", "B", "B", "B", "B", "B", "B", "B", "B", "W", "W", "W", "W", "W", "W", "W", "W", "B", "B", "B", "B", "B", "B", "B", "B", "B", "B", "B", "B", "B", "B", "B", "B", "W", "W", "W", "W", "W", "W", "W", "W", "B", "B", "B", "B", "B", "B", "B", "B", "B", "B", "B", "B", "B", "B", "B", "B", "W", "W", "W", "W", "W", "W", "W", "W", "B", "B", "B", "B", "B", "B", "B", "B", "B", "B", "B", "B", "B", "B", "B", "B"], "cartesian_positions_angstrom": [[-1.48, 0.968, -16.796], [-10.28, 0.967, -16.797], [-7.338, 0.964, -16.783], [-4.422, 0.965, -16.783], [-5.88, 3.721, -16.764], [-2.94, 3.724, -16.738], [-8.82, 3.724, -16.738], [0.002, 3.691, -16.752], [-5.88, 5.595, -15.221], [-5.88, 1.95, -15.21], [0.001, 1.917, -15.266], [0.002, 5.536, -15.244], [-2.932, 5.562, -15.212], [-2.937, 1.938, -15.219], [-8.823, 1.938, -15.219], [-8.828, 5.561, -15.211], [-4.382, 4.656, -15.15], [-7.378, 4.656, -15.15], [-4.369, 2.862, -15.148], [-7.391, 2.863, -15.148], [-1.462, 2.848, -15.154], [-10.297, 2.849, -15.152], [-1.467, 4.628, -15.177], [-10.293, 4.627, -15.175], [-1.452, 0.968, -13.848], [-10.308, 0.969, -13.847], [-5.88, 3.759, -13.748], [-4.366, 0.986, -13.716], [-7.394, 0.985, -13.715], [0.002, 2.734, -12.547], [0.001, 5.123, -12.141], [-3.841, 4.526, -11.999], [-7.916, 4.524, -11.997], [-2.789, 2.264, -12.0], [-8.969, 2.263, -11.999], [-5.881, 2.045, -11.905], [0.001, 0.18, -9.842], [-2.092, 1.427, -9.796], [-9.668, 1.426, -9.795], [-3.945, 5.438, -9.751], [-7.814, 5.438, -9.75], [-5.879, 1.294, -9.665], [-11.761, 4.198, -7.932], [-9.792, 2.797, -7.848], [-1.968, 2.797, -7.848], [-5.88, 2.747, -7.784], [-3.932, 4.122, -7.785], [-7.828, 4.121, -7.785], [0.001, -0.017, -5.908], [-7.848, 0.01, -5.869], [-3.913, 0.01, -5.869], [-1.94, 1.392, -5.893], [-9.821, 1.392, -5.893], [-5.88, 1.367, -5.848], [-9.802, 2.772, -3.921], [-5.881, 2.772, -3.921], [-1.96, 2.772, -3.921], [0.0, 4.158, -3.921], [-7.841, 4.158, -3.921], [-3.921, 4.158, -3.921], [-7.841, 0.0, -1.96], [-3.921, 0.0, -1.96], [0.0, 0.0, -1.96], [-9.802, 1.386, -1.96], [-5.881, 1.386, -1.96], [-1.96, 1.386, -1.96], [-5.881, 2.772, 0.0], [-1.96, 2.772, 0.0], [-9.802, 2.772, 0.0], [-7.841, 4.158, 0.0], [-3.921, 4.158, 0.0], [0.0, 4.158, 0.0], [-3.921, 0.0, 1.96], [0.0, 0.0, 1.96], [-7.841, 0.0, 1.96], [-5.881, 1.386, 1.96], [-1.96, 1.386, 1.96], [-9.802, 1.386, 1.96], [-1.96, 2.772, 3.921], [-9.802, 2.772, 3.921], [-5.881, 2.772, 3.921], [-3.921, 4.158, 3.921], [0.0, 4.158, 3.921], [-7.841, 4.158, 3.921], [0.025, 0.012, 5.866], [-7.841, -0.019, 5.932], [-3.934, -0.006, 5.881], [-1.962, 1.353, 5.856], [-9.768, 1.401, 5.898], [-5.901, 1.394, 5.901], [-11.757, 4.094, 7.76], [-3.916, 4.093, 7.801], [-1.939, 2.741, 7.791], [-5.921, 2.798, 7.86], [-9.762, 2.786, 7.872], [-7.838, 4.242, 8.002], [-3.902, 5.574, 9.651], [-11.742, 5.433, 9.694], [-1.928, 1.36, 9.736], [-9.856, 1.329, 9.777], [-5.818, 1.448, 9.822], [-7.788, 5.578, 10.115], [-11.318, 4.474, 11.866], [-3.822, 5.022, 11.935], [-10.671, 2.065, 11.924], [-2.2, 2.138, 11.983], [-5.517, 2.428, 12.015], [-7.414, 4.479, 12.393], [-7.657, 1.627, 12.83], [-3.772, 3.182, 13.706], [-0.758, 3.14, 13.8], [-5.336, 0.431, 13.82], [-9.534, 3.263, 13.808], [-2.347, 0.49, 13.849], [-11.058, 0.481, 13.838], [-9.568, 5.116, 15.214], [-5.284, 4.098, 15.201], [-5.274, 2.298, 15.248], [-0.804, 5.06, 15.254], [-3.796, 5.024, 15.276], [-6.738, 1.367, 15.284], [-9.597, 1.387, 15.307], [-2.279, 4.149, 15.266], [-2.292, 2.285, 15.306], [-8.132, 2.331, 15.278], [-3.78, 1.374, 15.309], [-6.716, 5.074, 15.337], [-8.141, 4.151, 15.332], [-0.807, 1.382, 15.314], [-11.081, 2.307, 15.331], [-11.068, 4.171, 15.323], [-3.754, 3.256, 16.838], [-0.816, 3.282, 16.864], [-2.298, 0.444, 16.87], [-5.231, 0.472, 16.865], [-6.682, 3.243, 16.843], [-8.179, 0.469, 16.856], [-11.096, 0.494, 16.867], [-9.625, 3.275, 16.88], [-2.281, 4.194, 18.41], [-0.812, 1.42, 18.421], [-5.218, 4.206, 18.414], [-3.75, 1.418, 18.418], [-8.175, 4.201, 18.43], [-6.682, 1.426, 18.425], [-11.104, 4.199, 18.427], [-9.64, 1.44, 18.424], [-2.282, 0.486, 19.084], [-0.815, 3.261, 19.088], [-5.223, 0.486, 19.076], [-3.753, 3.26, 19.072], [-8.169, 0.49, 19.07], [-6.69, 3.262, 19.068], [-11.109, 0.493, 19.08], [-9.634, 3.264, 19.09], [-2.283, 4.203, 20.642], [-0.815, 1.427, 20.646], [-5.225, 4.2, 20.64], [-3.753, 1.426, 20.645], [-8.158, 4.202, 20.645], [-6.693, 1.433, 20.642], [-11.1, 4.208, 20.653], [-9.628, 1.432, 20.65], [-2.282, 0.522, 22.207], [-0.812, 3.3, 22.203], [-5.223, 0.525, 22.199], [-3.749, 3.297, 22.2], [-8.161, 0.526, 22.201], [-6.691, 3.301, 22.198], [-11.103, 0.526, 22.203], [-9.634, 3.301, 22.202], [-3.752, 5.159, 22.199], [-2.28, 2.389, 22.195], [-6.692, 5.161, 22.204], [-5.221, 2.392, 22.194], [-9.632, 5.163, 22.206], [-8.163, 2.394, 22.202], [-0.811, 5.158, 22.2], [-11.104, 2.392, 22.199], [-2.281, 4.202, 23.763], [-0.808, 1.429, 23.763], [-5.22, 4.201, 23.766], [-3.754, 1.431, 23.764], [-8.158, 4.199, 23.771], [-6.694, 1.432, 23.767], [-11.099, 4.202, 23.769], [-9.631, 1.431, 23.768], [-2.28, 0.478, 25.322], [-0.81, 3.252, 25.32], [-5.22, 0.479, 25.319], [-3.75, 3.252, 25.319], [-8.162, 0.479, 25.324], [-6.692, 3.254, 25.321], [-11.101, 0.48, 25.32], [-9.632, 3.252, 25.32], [-2.279, 4.2, 25.989], [-0.811, 1.429, 25.988], [-5.22, 4.2, 25.986], [-3.75, 1.428, 25.986], [-8.161, 4.203, 25.991], [-6.692, 1.428, 25.987], [-11.101, 4.199, 25.99], [-9.63, 1.431, 25.99], [-2.28, 0.476, 27.54], [-0.81, 3.249, 27.544], [-5.219, 0.478, 27.544], [-3.749, 3.252, 27.546], [-8.16, 0.478, 27.545], [-6.689, 3.25, 27.548], [-11.102, 0.472, 27.549], [-9.632, 3.248, 27.548], [-3.75, 5.058, 29.109], [-2.278, 2.288, 29.11], [-6.69, 5.059, 29.107], [-5.22, 2.288, 29.103], [-9.63, 5.057, 29.108], [-8.162, 2.288, 29.111], [-0.809, 5.058, 29.108], [-11.101, 2.287, 29.107], [-2.28, 4.152, 29.113], [-0.809, 1.381, 29.112], [-5.22, 4.152, 29.115], [-3.748, 1.382, 29.11], [-8.158, 4.151, 29.114], [-6.691, 1.382, 29.113], [-11.101, 4.15, 29.111], [-9.631, 1.38, 29.114], [-2.282, 0.47, 30.665], [-0.808, 3.25, 30.67], [-5.219, 0.474, 30.664], [-3.748, 3.246, 30.668], [-8.159, 0.47, 30.666], [-6.69, 3.245, 30.669], [-11.101, 0.459, 30.664], [-9.631, 3.25, 30.671], [-2.276, 4.191, 32.248], [-0.805, 1.42, 32.225], [-5.219, 4.189, 32.241], [-3.748, 1.422, 32.221], [-8.164, 4.19, 32.247], [-6.691, 1.422, 32.221], [-11.101, 4.189, 32.229], [-9.634, 1.42, 32.226], [-2.274, 0.486, 32.879], [-0.8, 3.249, 32.897], [-5.22, 0.499, 32.876], [-3.748, 3.246, 32.896], [-8.166, 0.487, 32.88], [-6.69, 3.246, 32.896], [-11.101, 0.475, 32.889], [-9.64, 3.249, 32.897]]}}], "notes_on_the_results": {"notes": ["the search could add or remove atoms at the chemical potentials given, as if from a reservoir, and the interface energy includes what that gained; had the two crystals been their only source, with pure elements left over, the same cells would give 2.15 J/m², or less if those elements reacted in turn"]}, "run_times": ["structure search with the learned potential PET-MAD, 3 runs (251 to 323 atoms): 1,181 to 2,126 s each on 16 vCPUs (AMD EPYC).", "r²SCAN relaxation in our DFT code (323 atoms): 320 s on 60 vCPUs (Intel Xeon).", "r²SCAN single point in our DFT code (323 atoms): 617 s on 60 vCPUs (Intel Xeon).", "r²SCAN relaxation in our DFT code (251 atoms): 417 s on 16 vCPUs (Intel Xeon).", "r²SCAN single point in our DFT code (251 atoms): 200 s on 60 vCPUs (Intel Xeon)."]}